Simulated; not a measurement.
{"formula": "CuMoO4", "space_group": "P-1", "property": "band gap", "method": {"name": "HSE06, without phonons or spin–orbit coupling", "program": "dft", "known_error": "In our tests on nine magnetic oxides of copper, HSE06's gap was always wider than the measured one, by 1.4 eV on average."}, "notes": ["Whether the gap is direct is judged in the zone of the magnetic cell, which is twice as large as the crystal's primitive cell and folds its bands.", "Excitations within a partly filled d shell can absorb light far below this gap.", "The remaining notes are on the crystal's structure and ground state.", "A non-collinear magnetic order, of which none was calculated, may be lower.", "r²SCAN can choose the wrong magnetic order, or give one to a crystal that really has none."], "structure": {"cell": {"a": 4.743, "b": 4.86, "c": 5.881, "alpha": 88.53, "beta": 80.57, "gamma": 86.95}, "sites": [["Cu", "2i", 0.011, 0.2476, 0.3465], ["Mo", "2i", 0.464, 0.2565, 0.8247], ["O", "2i", 0.2337, 0.9027, 0.3795], ["O", "2i", 0.2482, 0.4317, 0.6466], ["O", "2i", 0.2807, 0.9543, 0.9085], ["O", "2i", 0.2885, 0.4261, 0.1225]], "relaxed_in": "r²SCAN", "starting_structure": "a measured one from the Crystallography Open Database"}, "values": {"band_gap_eV": 3.37, "gap_type": "direct", "least_direct_gap_eV": 3.37, "sizes_of_the_largest_moments_within_atomic_spheres_μB": {"Cu": 0.76}}, "ground_state": {"method": "r²SCAN", "program": "dft", "energy_above_hull_meV_per_atom": 0, "band_gap_eV": 1.24, "magnetic_order": "antiferromagnetic"}, "run_times": {"this_property": ["HSE06 single point with band energies (24 atoms, 36 k-points, bands at 2 k-points, spin-polarised): 7.0 min on 16 vCPUs (Intel Xeon)."]}}